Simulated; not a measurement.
{"formula": "Ag2HgGeS4", "space_group": "I-42m", "property": "elastic stiffness", "method": {"name": "r²SCAN, from the stresses under strains of about 1% with the atoms relaxed, at 0 K", "program": "dft", "known_error": "In our tests of r²SCAN on semiconductors and insulators without moments, the bulk modulus was typically 6% from the measured one (167 crystals), and the shear modulus 4%, mostly too high (57)."}, "notes": ["The constants are the independent ones, in Voigt's notation, with x along a and y in the plane of a and b.", "The first three moduli are a polycrystal's, as Hill's means of Reuss's and Voigt's bounds, and they give the sound speeds and the Debye temperature. The hydrostatic bulk modulus is a single crystal's, in the limit of zero pressure. The minimum conductivity is Cahill's estimate of what vibrations alone would carry in the same solid fully disordered, at high temperature, and isn't the crystal's.", "An elastically stable crystal can still have unstable vibrations.", "The values leave out spin–orbit coupling.", "The remaining notes are on the crystal's structure and ground state.", "r²SCAN puts Cu's and Ag's filled d levels too high, so such a compound's gap is typically 0.6 to 1.1 eV too narrow, and can close."], "structure": {"cell": {"a": 5.627, "c": 11.701}, "sites": [["Ag", "4d", 0, 0.5, 0.25], ["Hg", "2a", 0, 0, 0], ["Ge", "2b", 0, 0, 0.5], ["S", "8i", 0.2232, 0.2232, 0.3837]], "relaxed_in": "r²SCAN", "starting_structure": "a calculated one from the Alexandria database"}, "values": {"bulk_modulus_GPa": 60.7, "shear_modulus_GPa": 16.0, "young_modulus_GPa": 44.1, "poisson_ratio": 0.38, "elastically_stable": true, "elastic_constants_GPa": {"C11": 73.0, "C12": 54.5, "C13": 53.6, "C33": 76.8, "C44": 19.9, "C66": 25.8}, "density_g_per_cm3": 5.53, "hydrostatic_bulk_modulus_GPa": 60.7, "bulk_modulus_bounds_GPa": [60.7, 60.7], "shear_modulus_bounds_GPa": [14.8, 17.2], "universal_anisotropy_index": 0.81, "bulk_over_shear_modulus": 3.79, "young_moduli_along_x_y_z_GPa": [27.4, 27.4, 31.7], "linear_compressibilities_along_x_y_z_per_TPa": [5.73, 5.73, 5.02], "longitudinal_sound_speed_km_per_s": 3.85, "transverse_sound_speed_km_per_s": 1.7, "mean_sound_speed_km_per_s": 1.92, "debye_temperature_K": 200, "minimum_lattice_thermal_conductivity_W_per_m_K": 0.5}, "measured": ["Measured on Ag2HgGeS4 (orthorhombic): density 5.629 g/cm³ (X-ray density)."], "ground_state": {"method": "r²SCAN", "program": "dft", "energy_above_hull_meV_per_atom": 11, "magnetic_order": "none"}, "notes_on_the_results": {"notes": ["The remaining notes are on the crystal's structure and ground state.", "The crystal lies 11 meV per atom above another structure of this formula, one from the Materials Project in space group Pc."]}, "run_times": {"this_property": ["r²SCAN relaxation in a fixed cell for the elastic constants, 5 runs (8 atoms, 288 k-points): from 11 s (2 steps) to 32 s (5 steps) on 16 vCPUs (AMD EPYC), summing to 1.8 min.", "r²SCAN single point for the elastic constants (8 atoms, 288 k-points): 13 s on 4 vCPUs (AMD EPYC).", "Together these used 30 vCPU-minutes."]}}